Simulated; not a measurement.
{"formula": "Ti3NbMn", "space_group": "C2/m", "property": "orbital make-up of the electronic states", "method": {"name": "r²SCAN, with Löwdin's projections of the states", "program": "our DFT code", "known_error": "In our tests on 61 crystals, our DFT code and VASP agreed within 0.05 eV on a centre and 1 point on a share nine times in ten, but another choice of orbitals often changes a share by 10 to 60% of itself, and typically moves a centre by 0.1 eV, or by 0.3 for an early metal's d and 0.7 for a metal's p."}, "notes": ["Our DFT code projects the states on free atoms' orbitals, made orthogonal by Löwdin's method, and our own script averages over energy, so counts and shares are approximate.", "A shell's centre is the mean energy of the middle 80% of its filled states, over all its element's atoms, and its marks are the means around their 10% and 90% points. Its count includes its share of the bonds, so a formally empty shell has one too.", "Energies are from the Fermi level, and states are counted down to −12 eV, or −17 for Ti 3d and Nb 4d. A shell may have gaps between its marks, so its centre is a mean and needn't be a level. Weight in a distant band can pull a mark far out, and the centre too.", "Densities of states are of both spins, and are converged to about 5%, except beside narrow peaks and in dips. Those at the Fermi level are averaged over about 0.1 eV, so beside a steep edge they take in its tail.", "The rest of the states lies in shells that aren't named, such as most elements' outer s, or in no orbital, as between the atoms. Most metals' empty p shells aren't projected on, so their neighbours' counts and shares take in part of that weight.", "The remaining notes are on the crystal's structure and ground state.", "r²SCAN can give a metal moments that are too large, or that the real one lacks, and can choose the wrong order."], "structure": {"cell": {"a": 12.55, "b": 5.382, "c": 5.054, "beta": 107.11}, "sites": [["Ti", "4i", 0.2021, 0, 0.4326], ["Ti", "8j", 0.1402, 0.2532, 0.8776], ["Nb", "4i", 0.4324, 0, 0.6869], ["Mn", "2a", 0, 0, 0], ["Mn", "2c", 0, 0, 0.5]], "relaxed_in": "r²SCAN", "starting_structure": "a calculated one from the Alexandria database"}, "values": {"filled_shells": {"Ti 3d": {"electrons_per_atom": 2.9, "centre_eV": -1.33, "lower_mark_eV": -2.9, "upper_mark_eV": -0.3}, "Nb 4d": {"electrons_per_atom": 4.4, "centre_eV": -1.66, "lower_mark_eV": -3.2, "upper_mark_eV": -0.5}, "Mn 3d": {"electrons_per_atom": 5.9, "centre_eV": -1.91, "lower_mark_eV": -3.3, "upper_mark_eV": -0.5}}, "states_at_the_fermi_level_per_eV_per_atom": 0.92, "mean_states_per_eV_per_atom_in_ranges_from_the_fermi_level": {"−1.5 to 0 eV": 1.46, "−0.3 to 0 eV": 1.1, "0 to 0.3 eV": 0.74, "0 to 1.5 eV": 1.05}, "shares_at_the_fermi_level_percent": {"Ti 3d": 58, "Mn 3d": 15, "Nb 4d": 13, "the rest": 13}, "states_at_the_fermi_level_per_eV_per_atom_of_its_element": {"Ti 3d": 0.9, "Nb 4d": 0.61, "Mn 3d": 0.69}}, "ground_state": {"method": "r²SCAN", "program": "our DFT code", "energy_above_hull_meV_per_atom": 81, "magnetic_order": "antiferromagnetic"}, "notes_on_the_results": {"notes": ["Within 1.5 eV of the Fermi level the density of states, per eV and atom and averaged over about 0.1 eV, is highest (1.74) at −0.70 eV. It stays above half of that from −2.23 to +0.03 eV, which reaches beyond those 1.5 eV. Within 1.5 eV of the Fermi level it is lowest (0.65) at +0.30 eV."]}, "run_times": {"this_property": ["Our DFT code, r²SCAN single point with density of states (20 atoms, 147 k-points, 936-point k-mesh for the density of states, spin-polarised): 4.0 min on 16 vCPUs (Intel Xeon)."]}}